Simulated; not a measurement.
{"formula": "NaZn(CO3)(OH)", "space_group": "Pc", "property": "dielectric response", "method": {"name": "r²SCAN perturbation theory, at 0 K", "program": "dft"}, "notes": ["Harmonic stretches of bonds to H lie several per cent above the real ones.", "Any group that turns in the real crystal, and would add to the static permittivity, is held here in one orientation.", "The indices and the reflectance, at normal incidence, hold well below the gap and above the vibrations, and the polarisability is by Clausius and Mossotti's relation. A single permittivity is a mean over directions, and the single index and the reflectance follow from the mean electronic permittivity. The principal indices are listed lowest first, and the birefringence is their spread.", "Tensors have x along a and y in the plane of a and b, and a Born tensor is that of the atom at its site's listed position, with a row for each direction of the field. An element's sites are numbered in the structure's order.", "The listed frequencies are harmonic, at Γ and transverse, with each degenerate set given once. Stability away from Γ wasn't calculated.", "The static permittivity is for a cell that keeps its shape, so it leaves out any part from a piezoelectric strain.", "The remaining notes are on the crystal's structure and ground state.", "The gap in r²SCAN is typically 20 to 30% too narrow, by our tests."], "values": {"static_permittivity": 7.61, "electronic_permittivity": 2.58, "ionic_permittivity": 5.03, "refractive_index": 1.61, "principal_refractive_indices": [1.546, 1.618, 1.651], "birefringence": 0.105, "reflectance_below_the_gap": 0.054, "electronic_polarisability_Å3_per_formula_unit": 6.9, "static_permittivity_tensor": [[6.62, 0, -0.92], [0, 6.81, 0], [-0.92, 0, 9.38]], "electronic_permittivity_tensor": [[2.4, 0, -0.05], [0, 2.62, 0], [-0.05, 0, 2.72]], "born_charges_e": [{"site": "Na", "mean": 1.18, "tensor": [[1.06, 0.04, -0.03], [0.02, 1.26, -0.05], [0, -0.05, 1.21]]}, {"site": "Zn", "mean": 2.05, "tensor": [[2.12, 0.09, -0.08], [0.03, 1.83, -0.2], [-0.11, -0.27, 2.2]]}, {"site": "H", "mean": 0.61, "tensor": [[0.38, 0.2, 0.3], [0.25, 0.78, 0.58], [0.22, 0.37, 0.69]]}, {"site": "C", "mean": 2.02, "tensor": [[0.6, -0.55, -0.39], [-0.59, 2.55, 0.38], [-0.28, -0.43, 2.91]]}, {"site": "O1", "mean": -1.42, "tensor": [[-0.73, 0.17, 0.02], [0.16, -1.61, 0.41], [0.03, 0.65, -1.93]]}, {"site": "O2", "mean": -1.47, "tensor": [[-0.79, 0.11, 0.29], [0.14, -1.27, -0.49], [0.26, -0.29, -2.34]]}, {"site": "O3", "mean": -1.48, "tensor": [[-0.89, 0.44, 0.06], [0.52, -2.12, -0.22], [-0.01, -0.07, -1.41]]}, {"site": "O4", "mean": -1.49, "tensor": [[-1.75, -0.14, -0.16], [-0.08, -1.41, -0.4], [-0.11, -0.25, -1.31]]}], "infrared_active_frequencies_cm-1": [58, 71, 101, 102, 107, 120, 122, 133, 143, 144, 158, 170, 187, 196, 198, 205, 215, 243, 279, 287, 319, 328, 343, 423, 430, 539, 541, 709, 716, 726, 732, 831, 831, 887, 887, 1034, 1034, 1082, 1088, 1419, 1471, 1485, 1526, 3361, 3388], "permittivity_that_each_adds": [0.0, 0.6, 0.0, 0.12, 0.02, 0.51, 0.19, 0.67, 0.0, 0.11, 0.0, 0.19, 0.14, 0.13, 0.68, 0.26, 0.0, 0.44, 0.27, 0.12, 0.05, 0.02, 0.0, 0.01, 0.01, 0.1, 0.0, 0.0, 0.02, 0.01, 0.0, 0.02, 0.0, 0.03, 0.0, 0.01, 0.03, 0.0, 0.0, 0.1, 0.09, 0.02, 0.0, 0.02, 0.01], "other_optical_frequencies_cm-1": [], "highest_polar_longitudinal_frequency_cm-1": 3417}, "structure": {"cell": {"a": 3.36, "b": 5.452, "c": 9.245, "beta": 98.29}, "sites": [["Na", "2a", 0, 0.1647, 0], ["Zn", "2a", 0.4215, 0.3421, 0.3855], ["H", "2a", 0.8173, 0.0871, 0.2593], ["C", "2a", 0.4619, 0.2862, 0.6756], ["O", "2a", 0.3901, 0.4725, 0.5891], ["O", "2a", 0.4553, 0.313, 0.8143], ["O", "2a", 0.5397, 0.0774, 0.6235], ["O", "2a", 0.907, 0.1859, 0.3466]], "relaxed_in": "r²SCAN", "starting_structure": "a calculated one from the Open Quantum Materials Database"}, "ground_state": {"method": "r²SCAN", "program": "dft", "energy_above_hull_meV_per_atom": 0, "magnetic_order": "none"}, "notes_on_the_results": {"notes": ["Of the 5.03 that the ions add to the mean permittivity, 0.68 comes from the vibration at 198 cm⁻¹ (kinetic energy 46% Na and 40% O), 0.67 from that at 133 cm⁻¹ (52% Na and 37% O) and 0.60 from that at 71 cm⁻¹ (41% Zn, 30% O and 26% Na). The polar vibrations' mean frequency, weighted by what each adds and taken over inverse squares, is 135 cm⁻¹.", "The lowest optical vibration's kinetic energy is 63% Zn, 26% O and 10% Na, and the highest one's 94% H."], "on_the_method": {"known_error": "In our tests against measurements, in r²SCAN, electronic permittivities of main-group and closed-shell compounds were typically 4% too high (65 crystals), and static ones under 20 were 4% off (85, mostly measured at room temperature), but no tested crystal was molecular or hydrogen-bonded."}}, "run_times": {"this_property": ["r²SCAN DFPT Γ-point phonons, permittivity and Born charges with their ground state (16 atoms, 60 k-points, further k-points of its own for the field's response): 42 s on 16 vCPUs (AMD EPYC)."]}}